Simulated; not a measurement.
{"formula": "Ti2RhIrAs2", "space_group": "Pm", "property": "self-trapping of a carrier as a small polaron", "of": {"carrier": "hole"}, "method": {"name": "r²SCAN supercell at one k-point, searched from several distortions in PBEsol, with the carrier's self-interaction avoided by taking its energy from an orbital of the distorted, neutral cell and its forces from a run with a twentieth of it", "program": "VASP 6.6.1, with our DFT code for the permittivities", "known_error": "In 34 cases in oxides and halides, of which only three were free holes, it agreed with measurement on whether a carrier traps itself."}, "notes": ["A starting distortion around a single atom was calculated for As, and for no other element.", "Only a few of the crystal's bonds and sites were distorted, so a trap elsewhere isn't ruled out.", "The values leave out spin–orbit coupling.", "The remaining notes are on the crystal's structure and ground state.", "The gap in r²SCAN is typically 20 to 30% too narrow, by our tests."], "structure": {"cell": {"a": 7.2, "b": 4.158, "c": 13.784, "beta": 100.03}, "sites": [["Ti", "1a", 0, 0, 0], ["Ti", "1a", 0.2481, 0, 0.7498], ["Ti", "1a", 0.4985, 0, 0.5006], ["Ti", "1a", 0.7496, 0, 0.2486], ["Ti", "1b", 0.0017, 0.5, 0.5008], ["Ti", "1b", 0.2491, 0.5, 0.2484], ["Ti", "1b", 0.4999, 0.5, 0.0008], ["Ti", "1b", 0.7517, 0.5, 0.751], ["Rh", "1a", 0.187, 0, 0.5628], ["Rh", "1a", 0.6875, 0, 0.0615], ["Rh", "1a", 0.9373, 0, 0.8132], ["Rh", "1b", 0.1865, 0.5, 0.0616], ["Ir", "1a", 0.4375, 0, 0.3124], ["Ir", "1b", 0.4377, 0.5, 0.813], ["Ir", "1b", 0.688, 0.5, 0.5627], ["Ir", "1b", 0.9373, 0.5, 0.3127], ["As", "1a", 0.1251, 0, 0.3755], ["As", "1a", 0.3745, 0, 0.1239], ["As", "1a", 0.6256, 0, 0.8752], ["As", "1a", 0.8759, 0, 0.6259], ["As", "1b", 0.1239, 0.5, 0.875], ["As", "1b", 0.374, 0.5, 0.625], ["As", "1b", 0.6247, 0.5, 0.375], ["As", "1b", 0.8744, 0.5, 0.1241]], "relaxed_in": "r²SCAN", "starting_structure": "a calculated one from the Open Quantum Materials Database"}, "values": {"trapping_energy_eV": 0.0}, "ground_state": {"method": "r²SCAN", "program": "our DFT code", "energy_above_hull_meV_per_atom": 0, "magnetic_order": "none"}, "notes_on_the_results": {"notes": ["The supercell has 96 atoms, and its images lie 11.0 Å apart. In that cell, at one mean-value k-point, away from Γ, VASP relaxed one starting distortion with PBEsol, in which it never bound the hole, and then that one with r²SCAN. In r²SCAN, at that k-point, the undistorted cell's highest filled orbital is 74% on Ti, 10% on Rh, 10% on Ir and 6% on As, counting only what lies within spheres about the atoms.", "No self-trapped hole was found. From the likeliest starting structure it spread too far to count as localised in both functionals, even when the forces that it exerts on the atoms were artificially increased. So the trapping energy is given as 0. A large polaron, wider than the cell, isn't ruled out."]}, "run_times": {"this_property": ["Our DFT code, r²SCAN single point (24 atoms, 30 k-points): 29 s on 4 vCPUs (AMD EPYC).", "Our DFT code, r²SCAN DFPT Γ-point phonons, permittivity and Born charges with their ground state (24 atoms, 70 k-points, further k-points of its own for the field's response): 5.5 min on 16 vCPUs (AMD EPYC)."]}}